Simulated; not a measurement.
{"formula": "Rb2Pd2NpSe4", "space_group": "C2/m", "property": "Bader charges", "method": {"name": "r²SCAN+rVV10, with Bader's analysis of the density", "program": "our DFT code", "known_error": "In our tests on over 100 crystals, our DFT code's and VASP's mean charges of an element differed by 0.01 e in the median, and by about 0.3 e at most, in perchlorates, where our DFT code's match a calculation with all the electrons."}, "notes": ["Sites are numbered by element in the order of the structure's list, and are given only where an element's atoms differ by 0.05 e or more.", "A Bader charge is not an oxidation state: in a salt it's usually smaller, and in an alloy it also counts how the atoms share the space.", "Our own script averages the atoms' charges, and gives any maximum of the density on a bond between two like atoms of a non-metal or metalloid to those atoms.", "Electrons between the atoms, as in an electride, count as an atom's unless the density has a maximum there.", "The values leave out spin–orbit coupling.", "The remaining notes are on the crystal's structure and ground state.", "A partly filled 5f shell has several states in r²SCAN, and a calculation can end in one that is up to 0.1 eV per atom above the lowest, with another gap and another ranking of the magnetic orders. In our tests, r²SCAN's volumes for metals with moments on uranium, plutonium or americium ran from 6% too small to 15% too large.", "The ground state's moments on neptunium are the spins alone, without the orbital moments that spin–orbit coupling brings. The real moments on neptunium, and their order, may be quite different, and in many such metals they vanish.", "DFT can miss strong correlation in the 5f bands of neptunium, so the real states at the Fermi level may be quite different.", "r²SCAN+rVV10 can give a metal moments that are too large, or that the real one lacks, and can choose the wrong order."], "caution": "The crystal's structure or ground state is in some doubt; see the notes after the results.", "structure": {"cell": {"a": 15.18, "b": 4.188, "c": 7.992, "beta": 108.89}, "sites": [["Rb", "4i", 0.1327, 0, 0.5693], ["Pd", "4i", 0.3107, 0, -0.0052], ["Np", "2a", 0, 0, 0], ["Se", "4i", 0.1955, 0, 0.175], ["Se", "4i", 0.4856, 0, 0.233]], "relaxed_in": "r²SCAN+rVV10", "starting_structure": "a calculated one from the Alexandria database"}, "values": {"mean_charges_e": {"Rb": 0.79, "Pd": 0.02, "Np": 1.84, "Se": -0.86}, "charges_of_unlike_sites_e": {"Se1": -0.65, "Se2": -1.07}, "mean_basin_volumes_Å3": {"Rb": 27.5, "Pd": 19.6, "Np": 20.2, "Se": 31.5}}, "ground_state": {"method": "r²SCAN+rVV10", "program": "our DFT code", "energy_above_hull_meV_per_atom": 70, "magnetic_order": "antiferromagnetic", "kind_of_order_is_decided_in_this_method": false}, "notes_on_the_results": {"notes": ["The remaining notes are on the crystal's structure and ground state.", "The magnetic order is undecided, since the lowest states are too close to rank with confidence."]}, "run_times": {"this_property": ["Our DFT code, r²SCAN+rVV10 single point with Bader charges (18 atoms, 225 k-points, spin-polarised): 3.4 min on 16 vCPUs (Intel Xeon)."]}}